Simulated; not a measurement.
{"formula": "YCd2SbO6", "space_group": "R3", "property": "spin–orbit splittings at the band edges", "method": {"name": "r²SCAN with spin–orbit coupling", "program": "dft", "known_error": "In our tests on 11 semiconductors with no atom heavier than tellurium, r²SCAN's split-off energies were typically 5% under the measured ones (in Carrier and Wei, arXiv:cond-mat/0403409), while its gaps are usually too narrow, and its spin splittings have had only one test against measurement (Sakano et al., arXiv:1205.3005)."}, "notes": ["The bands, and so the gap, were made self-consistent with spin–orbit coupling, with no atom moved.", "Coordinates of k are in the reciprocal axes of the conventional cell.", "The remaining notes are on the crystal's structure and ground state.", "The gap in r²SCAN is typically 20 to 30% too narrow, by our tests."], "structure": {"cell": {"a": 5.599, "c": 14.551}, "sites": [["Y", "3a", 0, 0, 0], ["Cd", "3a", 0, 0, 0.2231], ["Cd", "3a", 0, 0, 0.7279], ["Sb", "3a", 0, 0, 0.5055], ["O", "9b", 0.0297, 0.7352, 0.5913], ["O", "9b", 0.0584, 0.3441, 0.1003]], "relaxed_in": "r²SCAN", "starting_structure": "a calculated one from the Alexandria database"}, "values": {"r²SCAN_gap_without_the_coupling_eV": 2.51, "r²SCAN_gap_with_the_coupling_eV": 2.49, "valence_top_at": "near k = (0, 0, 0.13)", "conduction_bottom_at": "Γ", "valence_spin_splitting_meV": 7, "valence_spin_splitting_coefficient_α_eV_Å": 0.07, "conduction_spin_splitting_meV": 0, "conduction_spin_splitting_coefficient_α_eV_Å": "under 0.05"}, "ground_state": {"method": "r²SCAN", "program": "dft", "energy_above_hull_meV_per_atom": 6, "magnetic_order": "none"}, "notes_on_the_results": {"notes": ["Without the coupling, neither edge is a threefold level that lies clear of the other bands, so no split-off energy is given.", "Spins at the valence edge: the band's two branches lie 7.2 meV apart. The edge lies 0.054 Å⁻¹ from Γ, where time reversal makes them meet, and 1.4 meV higher than the band there. Near Γ they part by 2αk, with a linear coefficient α of 0.07 eV Å along [0 0 1] and under 0.05 across it. The spins keep mostly to one axis, along [0 0 1]. Their component along it makes up 100% of their squared length, with each direction of k weighted by its splitting squared. But the spin–orbit field that splits the branches keeps less to one axis than the spins do, since they follow it more fully along some axes than along others. The field's share, which is the largest α² over the sum of α² along α's three principal axes, is 78%, and counts as the overall share. Rashba's pattern makes up 0% of the spins' squared length, with the same weights.", "Spins at the conduction edge: the band's two branches lie within 1 meV of each other. Near Γ they have no splitting that is linear in k, or one with a coefficient under 0.05 eV Å. The fit gives about 0.006, which is too small to be resolved here."]}, "run_times": {"this_property": ["r²SCAN+SOC single point with band energies (10 atoms, 4×4×4 k-mesh, with a search for the band edges over many further k-points): 14 s on 16 vCPUs (Intel Xeon)."]}}